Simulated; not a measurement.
{"formula": "EuBi(PO4)2", "space_group": "I-4m2", "property": "magnetic ground state among collinear orders", "method": {"name": "r²SCAN", "program": "dft", "known_error": "On compounds whose moments are Eu's in our tests, it told rightly whether a magnet has a net moment or is an antiferromagnet in 40 of 65, gave a net moment to 25 of the 51 antiferromagnets, and gave moments to all 6 that have no magnetic order. Its competing phases and elements may have used any of our builds. Put on one zero, their energies agreed within 0.13 meV per atom in nine of ten, but about one magnetic run in fifty ended in another state."}, "notes": ["The moments are spins alone, and a site's is that within a sphere whose radius is about 0.4 of its atom's shortest bond.", "The values with spin–orbit coupling rest on a further run, with no atom moved and the spins started along c. All the others leave it out.", "r²SCAN puts Eu's filled 4f levels too high, which narrows the gap of a compound of divalent Eu or closes it, and its volume can be 5% too small. It also binds trivalent Eu too weakly, by about 0.6 eV for each Eu atom beyond its usual error, in our test against measurement.", "Beside the open 4f shell of trivalent Ce, Eu or Yb, the gap in r²SCAN usually opens at the 4f levels, and was 4 to 8 times too narrow in our tests on five oxides."], "caution": "Some of these results are doubtful; see the notes after them.", "structure": {"cell": {"a": 7.079, "c": 6.159}, "sites": [["Eu", "2a", 0, 0, 0], ["Bi", "2c", 0, 0.5, 0.25], ["P", "2b", 0, 0, 0.5], ["P", "2d", 0, 0.5, 0.75], ["O", "8i", 0.1698, 0, 0.6572], ["O", "8i", 0.3274, 0, 0.0962]], "relaxed_in": "r²SCAN", "starting_structure": "a calculated one, made by putting other elements into a structure from the Materials Project or the Crystallography Open Database and relaxing it with the learned potential PET-OMat"}, "values": {"magnetic_order": "ferromagnetic", "kind_of_order_is_decided_in_this_method": false, "net_moment_μB_per_formula_unit": 6.0, "magnetisation_T": 0.45, "site_moments_μB": {"Eu": 5.97}, "with_spin_orbit": {"sizes_of_spin_moments_μB": {"Eu": 5.94}, "net_spin_moment_μB_per_formula_unit": 5.98}, "without_it_on_the_same_k_points": {"sizes_of_spin_moments_μB": {"Eu": 5.97}, "net_spin_moment_μB_per_formula_unit": 6.0}, "list_of_orders_from_another_structure_or_filling": [{"order": "spins opposed in half of the Eu–Eu pairs at 5.88 Å, none at 6.16 Å and all at 7.09 Å", "energy_meV_per_magnetic_atom": -174}, {"order": "spins opposed in half of the Eu–Eu pairs at 5.88 Å, all at 6.16 Å and half at 7.09 Å", "energy_meV_per_magnetic_atom": -41}, {"order": "parallel spins", "energy_meV_per_magnetic_atom": 0}, {"order": "spins opposed in all of the Eu–Eu pairs at 5.88 Å, none at 6.16 Å and none at 7.09 Å", "energy_meV_per_magnetic_atom": 7.0}]}, "ground_state": {"method": "r²SCAN", "program": "dft", "energy_above_hull_meV_per_atom": 17}, "notes_on_the_results": {"notes": ["By their coarse meshes of k-points, the list's energies can be several meV off.", "Its Eu has a moment of about 6 μB, which marks it as trivalent, or nearly so. The real trivalent ion has no moment in its ground state, since its orbital moment, which is left out here, cancels its spin. r²SCAN also puts its one empty majority-spin 4f level at or just above the Fermi level, which closes any real gap or makes it far too narrow.", "The magnetic order is undecided, since the lowest states are too close to rank with confidence. One of them has opposed spins and no net moment, and the values are for another.", "This is the lowest state found from seven collinear starts. The list's distances and energies, per Eu, are from rougher runs with fewer k-points, on the structure to which parallel spins first relaxed. With the two compared states relaxed and with the full k-points, the best other state lies 1.0 meV per Eu higher. The gap depends on the order: in r²SCAN and on the same k-points, another state, with opposed spins and no net moment, has a gap that is 0.06 eV wider. The list leaves out further states, from +12.4 up. In the list, the states at 0 and +7.0 are metals.", "Parallel spins gain 176 meV per Eu on leaving the crystal's symmetry, under which the electrons share a degenerate level's orbitals equally. That comes from filling some of those orbitals rather than others, together with the distortion, and mostly from the filling if the atoms hardly move.", "Spin–orbit coupling, which the search of orders leaves out, splits an f shell's levels by itself, so the real crystal may gain nothing by distorting.", "The list is from before parallel spins gained 176 meV per Eu, so its differences hold much of that gain, and aren't couplings of the spins."]}}